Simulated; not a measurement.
{"formula": "MnFe2B4", "space_group": "Immm", "property": "magnetic moments under pressure", "method": {"name": "r²SCAN, from cells of slightly less and more volume with the shape and atoms relaxed, at 0 K", "program": "dft", "known_error": "In our tests of r²SCAN on three strongly magnetic metals, the net moment's fall with pressure was within 12% of the measured one in two of them, but three times too small in YFe₂, and in 29 crystals whose d ln m/d ln V was 1 or more, another meta-GGA found no magnetic order in half, and typically differed by a factor of two in the rest."}, "notes": ["The remaining notes are on the crystal's structure and ground state.", "r²SCAN puts the magnetic metals Cr, Fe and Co too low in energy beside many of their compounds, so one that has been made can seem unstable, most of all where that element is among its competing phases.", "r²SCAN can give a metal moments that are too large, or that the real one lacks, and can choose the wrong order."], "caution": "The crystal's structure or ground state is in some doubt; see the notes after the results.", "values": {"log_moment_slope_with_log_volume": 1.42, "hydrostatic_bulk_modulus_GPa": 230}, "structure": {"cell": {"a": 2.916, "b": 2.962, "c": 12.841}, "sites": [["Mn", "2a", 0, 0, 0], ["Fe", "4j", 0.5, 0, 0.3146], ["B", "4i", 0, 0, 0.4327], ["B", "4j", 0.5, 0, 0.1422]], "relaxed_in": "r²SCAN", "starting_structure": "a calculated one from the Alexandria database"}, "ground_state": {"method": "r²SCAN", "program": "dft", "energy_above_hull_meV_per_atom": 31, "magnetic_order": "antiferromagnetic"}, "notes_on_the_results": {"notes": ["With 2% less and more volume (steps of 0.02 in ln V), and the shape and atoms relaxed, in the same magnetic order, the pressure changes by +4.82 and −4.38 GPa, which is a bulk modulus of 230 GPa. Each 1% of volume changes a by 0.44%, b by 0.27% and c by 0.29%.", "The integral of the spin density's size, which is 1.07 μB per atom, changes by −2.85% when squeezed and by +2.85% when stretched, so d ln m/d ln V is 1.42.", "The remaining notes are on the crystal's structure and ground state.", "In its magnetic order, a distortion strains the crystal by up to 0.3% and shifts atoms by up to 0.03 Å, which is averaged out in the structure that is given."]}, "run_times": {"this_property": ["r²SCAN relaxation in a fixed cell, 7 runs (14 atoms, 972 k-points, spin-polarised): from 26 s (1 step) to 68 s (5 steps) on 16 vCPUs (AMD EPYC), summing to 5.2 min."]}}